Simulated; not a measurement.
{"formula": "C12H14CdCl4N2", "space_group": "P2_1/c", "property": "spin–orbit splittings at the band edges", "method": {"name": "r²SCAN with spin–orbit coupling", "program": "dft", "known_error": "In our tests on 11 semiconductors with no atom heavier than tellurium, r²SCAN's split-off energies were typically 5% under the measured ones (in Carrier and Wei, arXiv:cond-mat/0403409), while its gaps are usually too narrow, and its spin splittings have had only one test against measurement (Sakano et al., arXiv:1205.3005)."}, "notes": ["The bands, and so the gap, were made self-consistent with spin–orbit coupling, with no atom moved.", "The crystal has an inversion, which with time reversal keeps every level twofold, so no band's spins are split.", "Coordinates of k are in the reciprocal axes of the conventional cell.", "The remaining notes are on the crystal's structure and ground state.", "The gap in r²SCAN+rVV10 is typically 20 to 30% too narrow, by our tests."], "values": {"r²SCAN_gap_without_the_coupling_eV": 3.64, "r²SCAN_gap_with_the_coupling_eV": 3.63, "valence_top_at": "zone-boundary point k = (0.5, 0.5, −0.5)", "conduction_bottom_at": "zone-boundary point k = (0.5, 0.5, −0.5)", "valence_spin_splitting_meV": 0, "valence_spin_splitting_coefficient_α_eV_Å": 0, "conduction_spin_splitting_meV": 0, "conduction_spin_splitting_coefficient_α_eV_Å": 0}, "structure": {"cell": {"a": 14.741, "b": 7.178, "c": 7.238, "beta": 98.87}, "sites": [["N", "4e", 0.1739, 0.0249, 0.6067], ["H", "4e", 0.1302, 0.5639, 0.0223], ["H", "4e", 0.1533, 0.1611, 0.5726], ["H", "4e", 0.1651, 0.4915, 0.246], ["H", "4e", 0.2426, 0.6938, 0.8627], ["H", "4e", 0.315, 0.2047, 0.8007], ["H", "4e", 0.4012, 0.7035, 0.8057], ["H", "4e", 0.4743, 0.1978, 0.7472], ["Cd", "2a", 0, 0, 0], ["C", "4e", 0.2698, 0.0061, 0.5837], ["C", "4e", 0.2942, 0.61, 0.947], ["C", "4e", 0.3349, 0.1149, 0.6933], ["C", "4e", 0.3847, 0.6133, 0.9157], ["C", "4e", 0.4251, 0.1103, 0.661], ["C", "4e", 0.452, 0.501, 0.0193], ["Cl", "4e", 0.0245, 0.6923, 0.8159], ["Cl", "4e", 0.1749, 0.0457, 0.039]], "relaxed_in": "r²SCAN+rVV10", "starting_structure": "a measured one from the Crystallography Open Database"}, "ground_state": {"method": "r²SCAN+rVV10", "program": "dft", "energy_above_hull_meV_per_atom": 135, "magnetic_order": "none"}, "notes_on_the_results": {"notes": ["Without the coupling, neither edge is a threefold level that lies clear of the other bands, so no split-off energy is given."]}, "run_times": {"this_property": ["r²SCAN single point, 2 runs (66 atoms): 10 s (18 k-points) and 17 s (48 k-points) on 16 vCPUs (AMD EPYC).", "r²SCAN single point with band energies, 3 runs (66 atoms, 18 k-points): from 15 s (bands at 15 k-points) to 34 s (bands at 61 k-points) on 16 vCPUs (AMD EPYC), summing to 66 s.", "r²SCAN+SOC single point with band energies (66 atoms, 18 k-points, with a search for the band edges over many further k-points): 34 s on 16 vCPUs (AMD EPYC).", "Together these used 34 vCPU-minutes."]}}